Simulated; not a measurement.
{"formula": "Ba2H3At", "space_group": "P-3m1", "property": "relaxed structure and formation energy", "method": {"name": "r²SCAN", "program": "our DFT code", "known_error": "On compounds other than oxides and halides in our tests, it missed measured formation enthalpies by 0.06 eV per atom and volumes by 1.6% on average."}, "notes": ["A learned potential took the relaxation's first steps, and DFT finished it. No distortion of lower symmetry was looked for, except any that an order of spins or orbitals brings, so the crystal may be unstable against one.", "The values with spin–orbit coupling rest on a further run, with no atom moved. All the others leave it out. In our tests on six compounds, our DFT code and VASP differed by 0.01 eV per atom on average in the coupling's effect on the formation energy.", "The hull is built from a list of measured and predicted phases of these elements, in the same method. Most of those were relaxed by a learned potential and then loosely by DFT, which in a few left the potential's cell as it was.", "The formation energy leaves out zero-point energy, which matters with so much hydrogen.", "A label such as H1 counts that element's sites, in the structure's order.", "The formation energy is relative to bcc Ba, H₂ molecules and solid At₂ (a calculated form, as the solid has never been made).", "Our list of phases has no other structure of this formula, so none was compared.", "Nearly all the compounds of At from which the hull is built are copies of like elements' compounds, so a missing competing phase is likelier than usual.", "Spin–orbit coupling, left out unless a result names it, is strong in At. In our r²SCAN tests it raised four astatides' formation energies by 0.2 eV per At atom, lowered KAtF₄'s by as much, and narrowed the astatides' gaps by up to 0.9 eV.", "Astatine has no stable isotope, so this crystal is radioactive.", "The gap in r²SCAN is typically 20 to 30% too narrow, by our tests."], "values": {"formation_energy_eV_per_atom": -0.985, "energy_above_hull_meV_per_atom": 0, "band_gap_eV": 2.75, "gap_is_direct": false, "least_direct_gap_eV": 3.15, "density_g_per_cm3": 5.5, "volume_Å3_per_atom": 24.54, "magnetic_order": "none", "formation_energy_with_spin_orbit_eV_per_atom": -0.948, "band_gap_with_spin_orbit_eV": 2.74, "least_direct_gap_with_spin_orbit_eV": 3.11, "dimensions_of_bonding": 3, "is_polar": false, "nearest_neighbours_Å": {"Ba–H": 2.64, "H–H": 2.86, "Ba–At": 3.73}, "neighbours": {"Ba": "7 H (3 at 2.64, 1 at 2.65 and 3 at 3.01 Å) and 3 At at 3.73 Å", "H1": "6 H at 2.86 Å and 6 Ba at 3.01 Å", "H2": "4 Ba (3 at 2.64 and 1 at 2.65 Å)", "At": "6 Ba at 3.73 Å"}, "shortest_distances_of_other_pairs_Å": {"Ba–Ba": 3.96}, "lowest_mixture_of_other_formulas": [{"formula": "BaHAt", "space_group": "P4/nmm", "share_of_atoms": 0.5, "formation_energy_eV_per_atom": -1.306, "structure_is_by_analogy": true}, {"formula": "BaH2", "space_group": "Pnma", "share_of_atoms": 0.5, "formation_energy_eV_per_atom": -0.637, "structure_is_from": "the Materials Project"}], "energy_above_that_mixture_meV_per_atom": -13}, "structure": {"cell": {"a": 4.533, "c": 8.275}, "sites": [["Ba", "2d", "1/3", "2/3", 0.1794], ["H", "1a", 0, 0, 0], ["H", "2d", "1/3", "2/3", 0.8592], ["At", "1b", 0, 0, 0.5]], "relaxed_in": "r²SCAN", "before_relaxation": {"source": "a guess, made by putting other elements into another crystal's structure, with its cell estimated from like compounds, by learned potentials and a fit to DFT's volumes", "space_group": "P-3m1", "cell": {"a": 4.511, "c": 8.372}, "sites": [["Ba", "2d", "1/3", "2/3", 0.1772], ["H", "1a", 0, 0, 0], ["H", "2d", "1/3", "2/3", 0.8581], ["At", "1b", 0, 0, 0.5]]}}, "notes_on_the_results": {"notes": ["Through its 7 H, Ba shares faces with 3 Ba, edges with 6 Ba, and corners with 3 Ba. That count leaves out At.", "The relaxed crystal is itself among the listed phases, one built by analogy with a form of Ba₂H₃I.", "No moments survive from a start with parallel spins.", "The band gap is indirect, from A to a point near k = (0.17, 0.14, 0.49). The least direct gap lies at A. Here k is in the reciprocal axes of the conventional cell."]}, "run_times": {"relaxation_and_ground_state": ["The learned potential PET-MAD, first guess at the structure, which DFT may not use (6 atoms): 17 s on 4 vCPUs (AMD EPYC).", "Our DFT code, r²SCAN single point, 2 runs (6 atoms, 75 k-points): 7 s and 15 s (spin-polarised) on 4 vCPUs (Intel Xeon).", "Our DFT code, r²SCAN relaxation, 2 runs (6 atoms): 40 s (320 k-points, 4 steps) and 53 s (75 k-points, 14 steps) on 4 vCPUs (Intel Xeon).", "Our DFT code, r²SCAN single point with band energies, 3 runs (6 atoms, 75 k-points): from 9 s (bands at 21 k-points) to 14 s (bands at 77 k-points) on 4 vCPUs (Intel Xeon), summing to 36 s.", "Our DFT code, r²SCAN+SOC single point with band energies (6 atoms, 75 k-points, bands at 10 k-points): 41 s on 4 vCPUs (Intel Xeon).", "Together these used 14 vCPU-minutes."]}}